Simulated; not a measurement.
{"formula": "Ba3Al2Si2", "space_group": "Immm", "property": "surface energy and work function", "of": {"face": "(0 0 1)", "termination": "Ba, with Si at 1.02 Å beneath it as cut"}, "method": {"name": "r²SCAN on a slab", "program": "dft", "known_error": "In our r²SCAN tests, work functions were 0.2 eV too low on average and up to 0.7 (37 faces of 16 crystals), and five elements' mean surface energies within 21% of measurement; compounds' are untested."}, "notes": ["The surface stress is rough: in our test on one face of a metal, it went from 0.8 to 1.9 N/m with the mesh and the thickness.", "The cut breaks 18.0 Ba–Ba (4.25 Å) and 9.0 Ba–Si (3.64 Å) bonds per nm², for the two new faces together.", "The slab is bare and stoichiometric. A learned potential (PET-OMat) chose its cut and starting positions, from which r²SCAN relaxed it. A reconstruction may have been missed, and no other thickness was tried."], "caution": "Some of these results are doubtful; see the notes after them.", "values": {"surface_energy_J_per_m2": 0.32, "work_function_eV": 1.65, "tensile_surface_stress_averaged_over_directions_N_per_m": 1.0, "outer_atoms_move_out_from_slab_middle_A": {"Ba": 0.02}}, "structure": {"cell": {"a": 4.309, "b": 5.149, "c": 19.971}, "sites": [["Ba", "2a", 0, 0, 0], ["Ba", "4j", 0.5, 0, 0.1846], ["Al", "4i", 0, 0, 0.4348], ["Si", "4j", 0.5, 0, 0.3667]], "relaxed_in": "r²SCAN", "starting_structure": "a measured one from the Crystallography Open Database", "slab": {"atoms": 14, "thickness_A": 20.0, "surface_cell": {"a": 4.31, "b": 5.15, "gamma": 90.0}}}, "ground_state": {"method": "r²SCAN", "program": "dft", "energy_above_hull_meV_per_atom": 0, "magnetic_order": "none"}, "notes_on_the_results": {"notes": ["The atoms of so soft a crystal can stay where the learned potential left them, with forces under the limit, so the outer atoms' moves are unsure.", "The remaining notes are on the crystal's structure and ground state.", "Its volume ends 6% larger than in the measured structure from which it began, which is beyond the usual error."]}, "run_times": {"this_property": ["The learned potential PET-OMat, first guess at the structure, which DFT may not use (7 atoms): 12 s on 4 vCPUs (AMD EPYC).", "The learned potential PET-OMat, screening and relaxations of candidate slabs, 3 runs (at most 112 atoms): from 31 s (1 face) to 1.9 min (13 faces) on 16 vCPUs, summing to 3.0 min.", "r²SCAN relaxation in a fixed cell, 4 runs (cell with vacuum): from 12 s (14 atoms, 63 k-points, 4 steps) to 58 s (21 atoms, 36 k-points, 5 steps) on 16 vCPUs (AMD EPYC), summing to 2.5 min.", "r²SCAN single point, 8 runs: from 14 s (14 atoms, 143 k-points, cell with vacuum) to 77 s (21 atoms, 78 k-points, cell with vacuum) on 16 vCPUs (AMD EPYC), summing to 4.9 min.", "Together these used 2.8 vCPU-hours.", "These runs were for 4 cuts of its faces together."]}}